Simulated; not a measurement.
{"formula": "Pd3Bi", "space_group": "Pmma", "property": "electric field gradients and quadrupole couplings", "method": {"name": "r²SCAN", "program": "our DFT code", "known_error": "In our tests on 74 crystals, 83 quadrupole couplings of various elements lay typically 10% from the measured ones, and within 25% four times in five, though small ones can be far off."}, "notes": ["The gradients are for atoms at rest. Vzz is the tensor's principal value of largest size. A coupling is the size of eQVzz/h, for the isotope's tabulated quadrupole moment Q (Stone, IAEA, INDC(NDS)-0833, 2021, and for Bi arXiv:2503.19488). A site's number counts its element's sites in the structure's order. The gradients are calculated with harder PAW data than usual, which can change the gradients at elements other than Bi by about a tenth.", "Spin–orbit coupling is left out, which can move the gradients at and beside Bi. In our tests it moved some heavy elements' by next to nothing, and Bi's in Bi₂Se₃ by over half.", "At Pd1, Pd2, Pd3 and Pd4, a coarser mesh of k-points may change the gradient by up to a quarter, or by 0.04 × 10²¹ V/m² where it is small."], "caution": "Some of these results are doubtful; see the notes after them.", "structure": {"cell": {"a": 9.483, "b": 5.802, "c": 5.023}, "sites": [["Pd", "2a", 0, 0, 0], ["Pd", "2f", 0.25, 0.5, 0.356], ["Pd", "4h", 0, 0.2495, 0.5], ["Pd", "4k", 0.25, 0.2497, 0.843], ["Bi", "2b", 0, 0.5, 0], ["Bi", "2e", 0.25, 0, 0.3537]], "relaxed_in": "r²SCAN", "starting_structure": "a calculated one from the Materials Project"}, "values": {"sites": {"Pd1": {"Vzz_1e21_V_per_m2": -6.5, "asymmetry": 0.04, "isotope": "105Pd", "quadrupole_coupling_size_MHz": 104, "highest_NQR_line_MHz": 31.1}, "Pd2": {"Vzz_1e21_V_per_m2": 2.91, "asymmetry": 0.43, "isotope": "105Pd", "quadrupole_coupling_size_MHz": 46.4, "highest_NQR_line_MHz": 13.5}, "Pd3": {"Vzz_1e21_V_per_m2": 3.62, "asymmetry": 0.52, "isotope": "105Pd", "quadrupole_coupling_size_MHz": 57.7, "highest_NQR_line_MHz": 16.5}, "Pd4": {"Vzz_1e21_V_per_m2": 2.2, "asymmetry": 0.46, "isotope": "105Pd", "quadrupole_coupling_size_MHz": 35.0, "highest_NQR_line_MHz": 10.1}, "Bi1": {"Vzz_1e21_V_per_m2": -3.83, "asymmetry": 0.08, "Vzz_axis": "at 40° to its shortest bond (to Pd)", "isotope": "209Bi", "quadrupole_coupling_size_MHz": 39.1, "highest_NQR_line_MHz": 6.52}, "Bi2": {"Vzz_1e21_V_per_m2": -1.93, "asymmetry": 0.56, "Vzz_axis": "along a", "isotope": "209Bi", "quadrupole_coupling_size_MHz": 19.7, "highest_NQR_line_MHz": 3.2}}}, "ground_state": {"method": "r²SCAN", "program": "our DFT code", "energy_above_hull_meV_per_atom": 0, "magnetic_order": "none"}, "notes_on_the_results": {"notes": ["At Bi1, a coarser mesh of k-points changes the gradient by 6%.", "At Bi2, a coarser mesh of k-points changes the gradient by 14%.", "By Löwdin's projections, Bi1's p orbital along the axis of Vzz holds 1.06 electrons, and the two across it 1.03 each on average; Bi2's p orbital along the axis of Vzz holds 1.03 electrons, and the two across it 1.02 each on average. These counts move charge from anions to cations, so they compare only between sites with like neighbours, and to about 0.03 electron. In our tests an imbalance of under 0.2 electron followed the gradient poorly.", "The gradient at Pd1, Pd2, Pd3 and Pd4 is what is left of large parts that cancel. In our repeats of gradients over 0.3 × 10²¹ V/m² that passed our other checks, our DFT code's and VASP's sizes differed by over a quarter at 3 of 36 sites of Pd and 12 of 55 of Pt."]}, "run_times": {"this_property": ["Our DFT code, r²SCAN single point with electric field gradients, 2 runs (16 atoms, 800 eV cutoff): 35 s (336 k-points) and 54 s (700 k-points) on 16 vCPUs (AMD EPYC).", "Our DFT code, r²SCAN single point (16 atoms, 336 k-points): 20 s on 16 vCPUs (AMD EPYC).", "Together these used 29 vCPU-minutes."]}}